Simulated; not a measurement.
{"formula": "CuO", "space_group": "P4_2/mmc", "property": "vacancy", "of": {"defect": "Cu vacancy", "charge": 0}, "method": {"name": "r²SCAN supercell, relaxed in a fixed cell", "program": "dft", "known_error": "In 25 pure metals the vacancy's energy was 0.3 eV from the measured one on average and up to 1.1 eV off, and five vacancies other than O's in compounds with a gap were 0.2 to 1.1 eV too low; no alloy or metallic compound was checked, and of magnetic compounds only two oxides, whose O vacancies were 0.3 and 0.9 eV too high."}, "notes": ["Those differ slightly, which adds to the error of any difference between the runs, and can by itself fail a check.", "It is in an antiferromagnetic supercell of 72 atoms that repeats every 10.1 Å.", "In the compound the chemical potential of Cu is at most its element's, and wherever it is lower, the vacancy costs less by as much.", "Only the neutral defect was calculated, though in a crystal with a gap a charged one may cost less.", "The remaining notes are on the crystal's structure and ground state.", "A real form can lie above another if it is made at high pressure or temperature. DFT can also misrank two forms, as r²SCAN puts rutile above anatase, and hcp Co above bcc.", "r²SCAN binds monovalent Cu in oxides too weakly against divalent Cu and the metal, by about 0.1 eV for each Cu atom in our test against measurement. So it makes Cu₂O unstable against CuO and Cu, though the real one is stable.", "r²SCAN can choose the wrong magnetic order, or give one to a crystal that really has none."], "caution": "Some of these results are doubtful; see the notes after them.", "values": {"formation_energy_with_its_atom_put_in_its_element_eV": 2.13, "the_same_with_no_atom_moved_eV": 2.77, "element_as": "fcc Cu (space group Fm-3m)", "change_of_net_moment_muB": 1.0}, "structure": {"cell": {"a": 2.894, "c": 5.141}, "sites": [["Cu", "2c", 0, 0.5, 0], ["O", "2e", 0, 0, 0.25]], "relaxed_in": "r²SCAN", "starting_structure": "a measured one from the Crystallography Open Database"}, "ground_state": {"method": "r²SCAN", "program": "dft", "energy_above_hull_meV_per_atom": 9, "magnetic_order": "antiferromagnetic"}, "notes_on_the_results": {"notes": ["Relaxing moves the nearest atoms: 4 O by 0.20 Å outwards.", "The crystal's gap in r²SCAN is 0.40 eV, and the vacancy leaves 1.0 empty states in it, about 0.2 eV above the valence band (from −0.2 to 0.3 eV in this cell).", "Many real oxides, nitrides and halides trap a hole on one or two anions beside a cation's vacancy, and a functional without exact exchange tends to spread it. So such a vacancy's empty levels may lie much deeper in the gap, and nothing here shows that it is a shallow acceptor.", "A learned potential (PET-OMat) gave DFT its first guess, and found no other low minimum by pushing the atoms around this vacancy. Three further starting structures for DFT had a new bond between two of the vacancy's anions. Those gave no clearly lower form. Also relaxed: the same site from a starting structure with bonded anions, 2.49 eV higher (its largest move is O's 0.70 Å and its shortest new contact is O–O at 1.50 Å).", "The remaining notes are on the crystal's structure and ground state.", "Its volume ends 6% larger than in the measured structure from which it began, which is beyond the usual error.", "The crystal's relaxation began in space group C2/c with 4 atoms in the primitive cell, and ended within 0.03 Å of the higher symmetry of space group P4_2/mmc.", "The crystal lies 9 meV per atom above another structure of this formula, one from the Materials Project in space group C2/c. That structure was calculated in its measured magnetic order, which our search of orders doesn't reach.", "Without a U, the gap in r²SCAN of a compound with moments on an open d shell can be several times too narrow."]}, "run_times": {"this_property": ["The learned potential PET-OMat, relaxations of a supercell with a vacancy (71 atoms, 1 defect position): 29 s on 16 vCPUs (Intel Xeon).", "r²SCAN relaxation in a fixed cell, 5 runs (16 k-points, spin-polarised): from 1.8 min (72 atoms, 4 steps) to 4.8 min (71 atoms, 11 steps) on 16 vCPUs (AMD EPYC), summing to 18 min.", "r²SCAN single point, 5 runs (spin-polarised): from 22 s (8 atoms, 405 k-points) to 2.7 min (71 atoms, 45 k-points) on 16 vCPUs (AMD EPYC), summing to 8.8 min.", "r²SCAN single point (8 atoms, 144 k-points, spin-polarised): 12 s on 4 vCPUs (AMD EPYC).", "r²SCAN single point, 2 runs (71 atoms, 16 k-points, spin-polarised): 7.2 to 8.0 min each on 16 vCPUs (AMD EPYC).", "Together these used 11 vCPU-hours.", "Its runs, timed or not, include those on the perfect crystal, but not any shared ones behind its element's energy."]}}